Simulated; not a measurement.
{"material": "amorphous Ba₀.₇Sc₀.₃O₁.₁₅ on GaAs", "family": "amorphous insulators on silicon, germanium and other cubic channels", "design": {"channel": "GaAs", "host": "Ba", "guest": "Sc", "share": 0.3, "nitrogen": 0}, "what": "one periodic stack of amorphous Ba₀.₇Sc₀.₃O₁.₁₅ and GaAs(001), with two interfaces", "formula": "Ba38Ga48Sc16As40O74", "method": "A stack is periodic, with two abrupt interfaces on GaAs(001), and has no native oxide, interlayer, hydrogen or fixed charge. Both of the channel's faces end in Ga. The insulator has just enough extra anions to take the electrons of the faces' cut bonds. The insulator was melted and quenched between the faces by the learned potential PET-MAD, with every mass set to 25 u, under restraints that keep the channel whole, its back bonds free of anions, the anions apart and the film unpolarised. Then r²SCAN relaxed it for up to about eight steps at one k-point, with the channel's inner planes held, and lined up the two sides by the potentials at their atoms. The insulator's edges are medians over 6 cells of the glass alone, which PET-MAD quenched and r²SCAN relaxed. They are from PBE0 with 1/ε∞ of exact exchange, in one snapshot of PET-MAD's zero-point and 300 K vibrations. The channel's edges are HSE06's at r²SCAN's lattice, with the valence edge raised as spin–orbit coupling raises r²SCAN's. The code is our DFT code, but for the channel's lattice and spin–orbit shift and the glass's ε∞, which are VASP's.", "check_against_measurements": {"summary": "This method failed its check, against internal photoemission from one group on 12 channels and photoemission from seven groups on silicon. Between channels, a change in the insulator's conduction edge over the channel's valence edge was 0.68 eV off (root mean square), where 0.5 was allowed and predicting no change gives 0.70. A change of insulator was 0.69 eV off for electrons, against 0.64, and 0.87 for holes, against 0.92. Without silica, both were about twice as far off as predicting no change. Against internal photoemission, the conduction edges of insulators other than silica lay 0.5 eV too low on silicon, on average, and 0.5 eV too high on germanium. Barriers for holes were 0.7 eV too high on average, and Al₂O₃'s and HfO₂'s on silicon 0.9 to 2.3 eV too high. Nine of the alloy channels weren't compared, SiGe among them. The channel's gap, which the barrier for electrons subtracts, is unchecked, as are the density, the permittivity and the bonds.", "properties": {}}, "caveats": ["The potential feels no long-range field, and it sets where the ions near the interface end up, and so the interface's dipole. Melting eight pairs again in r²SCAN moved their mean barriers by up to 0.7 eV, and the standard errors leave that out.", "A stack has a gap if r²SCAN gives it over 0.3 eV at its one k-point. The others are averaged in, and the mean is unsound if they are the majority.", "By our own rule, a cell is partly crystallised if its cations' strongest Bragg peak is over half a perfect crystal's. Glassy ones have 0.15 to 0.4 of it, and some lie between.", "The hybrid's gaps of these glasses can miss those of real films by about 2 eV either way. Silica's is 9.9 eV against a measured 8.9 (Afanas'ev and Stesmans, 2000)."], "this_stack": {"electron_barrier_ev": 1.006, "hole_barrier_ev": 2.224, "r2scan_gap_at_one_k_point_ev": 1.59}, "mean_of_all_stacks": {"electron_barrier_ev": 1.27, "hole_barrier_ev": 1.96, "percent_with_a_gap": 90.0}, "partly_crystallised": false, "strongest_bragg_peak_of_the_cations": 0.15, "mean_atom_of_the_channel_faces": {"bonds_to_insulator_anions": 1.938, "bonds_to_insulator_cations": 0.0, "bonds_along_the_face": 0.0, "share_with_under_four_bonds": 0.062}, "largest_force_left_ev_angstrom": 0.226, "quench_ps": 13.8, "structure_from_learned_potential": {"lattice_angstrom": [[11.336, 0.0, 0.0], [0.0, 11.336, 0.0], [0.0, 0.0, 37.182]], "sites_fractional": [["Ga", 0.0265, 0.0145, 0.3879], ["Ga", 0.2459, 0.2214, 0.385], ["Ga", 0.9845, 0.4807, 0.3791], ["Ga", 0.2656, 0.7583, 0.3851], ["Ga", 0.4663, 0.9892, 0.3856], ["Ga", 0.7556, 0.2703, 0.3777], ["Ga", 0.5147, 0.5018, 0.3842], ["Ga", 0.7326, 0.7303, 0.3804], ["As", 0.1341, 0.3701, 0.3463], ["As", 0.3737, 0.1213, 0.3427], ["As", 0.1252, 0.8719, 0.3471], ["As", 0.374, 0.6184, 0.3468], ["As", 0.6195, 0.3769, 0.3409], ["As", 0.8767, 0.1188, 0.3465], ["As", 0.6215, 0.8811, 0.3469], ["As", 0.8773, 0.626, 0.3433], ["Ga", 0.0011, 0.2488, 0.307], ["Ga", 0.2462, 0.9958, 0.3056], ["Ga", 0.0023, 0.7531, 0.3058], ["Ga", 0.2502, 0.4992, 0.3063], ["Ga", 0.498, 0.2479, 0.3043], ["Ga", 0.7509, 0.9996, 0.3063], ["Ga", 0.4984, 0.7481, 0.3072], ["Ga", 0.7502, 0.5017, 0.3043], ["As", 0.125, 0.125, 0.2668], ["As", 0.375, 0.375, 0.2668], ["As", 0.125, 0.625, 0.2668], ["As", 0.375, 0.875, 0.2668], ["As", 0.625, 0.125, 0.2668], ["As", 0.875, 0.375, 0.2668], ["As", 0.625, 0.625, 0.2668], ["As", 0.875, 0.875, 0.2668], ["Ga", 0.0, 0.0, 0.2287], ["Ga", 0.25, 0.25, 0.2287], ["Ga", 0.0, 0.5, 0.2287], ["Ga", 0.25, 0.75, 0.2287], ["Ga", 0.5, 0.0, 0.2287], ["Ga", 0.75, 0.25, 0.2287], ["Ga", 0.5, 0.5, 0.2287], ["Ga", 0.75, 0.75, 0.2287], ["As", 0.125, 0.375, 0.1906], ["As", 0.375, 0.125, 0.1906], ["As", 0.125, 0.875, 0.1906], ["As", 0.375, 0.625, 0.1906], ["As", 0.625, 0.375, 0.1906], ["As", 0.875, 0.125, 0.1906], ["As", 0.625, 0.875, 0.1906], ["As", 0.875, 0.625, 0.1906], ["Ga", 0.0, 0.25, 0.1524], ["Ga", 0.25, 0.0, 0.1524], ["Ga", 0.0, 0.75, 0.1524], ["Ga", 0.25, 0.5, 0.1524], ["Ga", 0.5, 0.25, 0.1524], ["Ga", 0.75, 0.0, 0.1524], ["Ga", 0.5, 0.75, 0.1524], ["Ga", 0.75, 0.5, 0.1524], ["As", 0.125, 0.125, 0.1143], ["As", 0.375, 0.375, 0.1143], ["As", 0.125, 0.625, 0.1143], ["As", 0.375, 0.875, 0.1143], ["As", 0.625, 0.125, 0.1143], ["As", 0.875, 0.375, 0.1143], ["As", 0.625, 0.625, 0.1143], ["As", 0.875, 0.875, 0.1143], ["Ga", 0.0003, 0.9981, 0.0748], ["Ga", 0.2484, 0.256, 0.0747], ["Ga", 0.0027, 0.5012, 0.0753], ["Ga", 0.2465, 0.7579, 0.0763], ["Ga", 0.4894, 0.0083, 0.0756], ["Ga", 0.7544, 0.2441, 0.0773], ["Ga", 0.5026, 0.497, 0.0771], ["Ga", 0.7528, 0.7472, 0.0759], ["As", 0.1339, 0.3895, 0.0347], ["As", 0.3688, 0.1377, 0.0338], ["As", 0.1367, 0.8903, 0.035], ["As", 0.3664, 0.6195, 0.0395], ["As", 0.6343, 0.3721, 0.0411], ["As", 0.872, 0.1214, 0.036], ["As", 0.6232, 0.8833, 0.0396], ["As", 0.8805, 0.6258, 0.0355], ["Ga", 0.0003, 0.2604, 0.0025], ["Ga", 0.2208, 0.0524, 0.9903], ["Ga", 0.0264, 0.7468, 0.0006], ["Ga", 0.2371, 0.5376, 0.9915], ["Ga", 0.5207, 0.2502, 0.0001], ["Ga", 0.716, 0.0255, 0.9976], ["Ga", 0.5007, 0.7438, 0.0096], ["Ga", 0.7841, 0.4596, 0.0019], ["O", 0.071, 0.4469, 0.5728], ["O", 0.3312, 0.4659, 0.8096], ["O", 0.5125, 0.4126, 0.6563], ["Ba", 0.9351, 0.0458, 0.9326], ["O", 0.8164, 0.1158, 0.7244], ["O", 0.8859, 0.4238, 0.7737], ["O", 0.6383, 0.6642, 0.5993], ["O", 0.2124, 0.9415, 0.5969], ["O", 0.0128, 0.6534, 0.5259], ["Sc", 0.5119, 0.5242, 0.9511], ["O", 0.3224, 0.5091, 0.9503], ["O", 0.8874, 0.3533, 0.9776], ["Ba", 0.6003, 0.4963, 0.7676], ["Sc", 0.8865, 0.4037, 0.4474], ["Sc", 0.2969, 0.5989, 0.7757], ["Sc", 0.2776, 0.9719, 0.5469], ["Sc", 0.5043, 0.2827, 0.6201], ["O", 0.9753, 0.8271, 0.961], ["Ba", 0.0381, 0.4921, 0.641], ["Sc", 0.6958, 0.5672, 0.8681], ["O", 0.3725, 0.8696, 0.4014], ["Ba", 0.8041, 0.1233, 0.6518], ["O", 0.6895, 0.2318, 0.421], ["O", 0.2271, 0.2908, 0.7651], ["O", 0.033, 0.0913, 0.7788], ["O", 0.4495, 0.9275, 0.5468], ["O", 0.3783, 0.7873, 0.6475], ["Ba", 0.7437, 0.0093, 0.4255], ["Ba", 0.1708, 0.1077, 0.6562], ["Ba", 0.9903, 0.5074, 0.9002], ["O", 0.5502, 0.683, 0.4822], ["O", 0.8647, 0.8608, 0.7196], ["O", 0.4928, 0.3385, 0.9591], ["O", 0.132, 0.7844, 0.6741], ["Ba", 0.3695, 0.8295, 0.4672], ["Ba", 0.3403, 0.8192, 0.7151], ["O", 0.1199, 0.6361, 0.9765], ["Ba", 0.4905, 0.4646, 0.508], ["O", 0.626, 0.6154, 0.3957], ["O", 0.1242, 0.6275, 0.7754], ["Ba", 0.1586, 0.1199, 0.8539], ["O", 0.7007, 0.6484, 0.7197], ["O", 0.2092, 0.6604, 0.5942], ["Ba", 0.2358, 0.4748, 0.4453], ["O", 0.3193, 0.2643, 0.4269], ["Ba", 0.9578, 0.2924, 0.7238], ["Sc", 0.6681, 0.6253, 0.4483], ["O", 0.5533, 0.5314, 0.9012], ["Ba", 0.8161, 0.8993, 0.8559], ["O", 0.7394, 0.9488, 0.9554], ["Ba", 0.0046, 0.8528, 0.563], ["O", 0.56, 0.9213, 0.8681], ["O", 0.3638, 0.2541, 0.8628], ["Ba", 0.7711, 0.7285, 0.9519], ["Ba", 0.5711, 0.127, 0.8476], ["O", 0.2571, 0.0458, 0.7156], ["Ba", 0.4399, 0.5881, 0.6172], ["O", 0.1031, 0.1635, 0.9749], ["Ba", 0.2482, 0.3005, 0.5711], ["Sc", 0.8824, 0.9955, 0.7646], ["O", 0.5136, 0.0561, 0.4281], ["Ba", 0.6189, 0.7855, 0.5393], ["Sc", 0.2204, 0.7959, 0.6279], ["O", 0.5247, 0.2799, 0.788], ["O", 0.5272, 0.2622, 0.4859], ["Ba", 0.9007, 0.66, 0.76], ["O", 0.3442, 0.7358, 0.805], ["O", 0.7693, 0.7625, 0.4295], ["Ba", 0.2972, 0.2871, 0.9269], ["Ba", 0.7159, 0.5144, 0.664], ["O", 0.221, 0.7029, 0.4299], ["Ba", 0.1245, 0.8038, 0.8223], ["O", 0.9706, 0.9678, 0.4322], ["O", 0.0117, 0.5186, 0.4277], ["O", 0.2709, 0.5022, 0.5164], ["O", 0.2882, 0.0054, 0.9484], ["Sc", 0.1538, 0.5793, 0.5485], ["Ba", 0.0058, 0.7434, 0.4541], ["O", 0.7714, 0.135, 0.8844], ["O", 0.9712, 0.3196, 0.4845], ["Ba", 0.366, 0.5886, 0.8641], ["O", 0.3645, 0.182, 0.6262], ["Ba", 0.3334, 0.3681, 0.7044], ["O", 0.8631, 0.3604, 0.6639], ["O", 0.6203, 0.1566, 0.6119], ["O", 0.7759, 0.5132, 0.4739], ["O", 0.0444, 0.9464, 0.8815], ["O", 0.517, 0.716, 0.9624], ["Ba", 0.89, 0.4602, 0.5348], ["Ba", 0.5158, 0.9427, 0.9325], ["Sc", 0.7534, 0.7819, 0.6184], ["O", 0.7896, 0.8638, 0.5733], ["O", 0.7892, 0.4221, 0.8722], ["O", 0.5613, 0.8904, 0.7352], ["O", 0.9706, 0.975, 0.6433], ["Ba", 0.528, 0.146, 0.5392], ["O", 0.4929, 0.444, 0.43], ["Ba", 0.71, 0.3019, 0.9272], ["O", 0.887, 0.7032, 0.6443], ["Ba", 0.485, 0.9748, 0.6236], ["Sc", 0.9649, 0.8366, 0.6731], ["O", 0.6891, 0.5139, 0.9657], ["Sc", 0.6912, 0.8184, 0.7077], ["Ba", 0.5454, 0.8241, 0.8054], ["O", 0.0542, 0.3126, 0.8667], ["O", 0.8101, 0.6808, 0.8875], ["O", 0.1721, 0.9082, 0.5096], ["Ba", 0.0889, 0.4272, 0.8061], ["O", 0.3135, 0.0991, 0.8021], ["O", 0.146, 0.6441, 0.8728], ["Ba", 0.123, 0.1262, 0.4721], ["O", 0.8737, 0.3685, 0.3941], ["O", 0.1487, 0.3359, 0.6724], ["Ba", 0.6071, 0.1122, 0.7458], ["O", 0.3876, 0.5772, 0.7319], ["Sc", 0.364, 0.2852, 0.8073], ["Ba", 0.8541, 0.2545, 0.8315], ["Sc", 0.5083, 0.2478, 0.4355], ["O", 0.6264, 0.6192, 0.8216], ["O", 0.469, 0.3635, 0.5733], ["O", 0.1289, 0.1284, 0.4036], ["O", 0.6104, 0.1335, 0.979], ["O", 0.9159, 0.8502, 0.7968], ["O", 0.286, 0.1356, 0.531], ["Ba", 0.1605, 0.8029, 0.9237], ["O", 0.7411, 0.0431, 0.7974], ["Sc", 0.2041, 0.116, 0.7614], ["O", 0.6753, 0.8793, 0.6564]]}, "structure_after_r2scan": {"lattice_angstrom": [[11.336, 0.0, 0.0], [0.0, 11.336, 0.0], [0.0, 0.0, 37.182]], "sites_fractional": [["Ga", 0.0306, 0.0201, 0.3871], ["Ga", 0.2494, 0.2253, 0.3823], ["Ga", 0.9852, 0.4855, 0.3793], ["Ga", 0.2686, 0.7687, 0.3846], ["Ga", 0.467, 0.9894, 0.3851], ["Ga", 0.7589, 0.2663, 0.3763], ["Ga", 0.5171, 0.5065, 0.3822], ["Ga", 0.7351, 0.7347, 0.3813], ["As", 0.134, 0.3735, 0.3452], ["As", 0.372, 0.1167, 0.341], ["As", 0.1272, 0.8764, 0.346], ["As", 0.3736, 0.6231, 0.3463], ["As", 0.6175, 0.3725, 0.3407], ["As", 0.8782, 0.1163, 0.3453], ["As", 0.6214, 0.8809, 0.3466], ["As", 0.8777, 0.6299, 0.3432], ["Ga", 0.0016, 0.2504, 0.307], ["Ga", 0.2456, 0.9956, 0.3045], ["Ga", 0.003, 0.7537, 0.3058], ["Ga", 0.2512, 0.5007, 0.3061], ["Ga", 0.4956, 0.2451, 0.3042], ["Ga", 0.749, 0.998, 0.3063], ["Ga", 0.5004, 0.7492, 0.3072], ["Ga", 0.7505, 0.5016, 0.3053], ["As", 0.125, 0.125, 0.2668], ["As", 0.375, 0.375, 0.2668], ["As", 0.125, 0.625, 0.2668], ["As", 0.375, 0.875, 0.2668], ["As", 0.625, 0.125, 0.2668], ["As", 0.875, 0.375, 0.2668], ["As", 0.625, 0.625, 0.2668], ["As", 0.875, 0.875, 0.2668], ["Ga", 0.0, 0.0, 0.2287], ["Ga", 0.25, 0.25, 0.2287], ["Ga", 0.0, 0.5, 0.2287], ["Ga", 0.25, 0.75, 0.2287], ["Ga", 0.5, 0.0, 0.2287], ["Ga", 0.75, 0.25, 0.2287], ["Ga", 0.5, 0.5, 0.2287], ["Ga", 0.75, 0.75, 0.2287], ["As", 0.125, 0.375, 0.1906], ["As", 0.375, 0.125, 0.1906], ["As", 0.125, 0.875, 0.1906], ["As", 0.375, 0.625, 0.1906], ["As", 0.625, 0.375, 0.1906], ["As", 0.875, 0.125, 0.1906], ["As", 0.625, 0.875, 0.1906], ["As", 0.875, 0.625, 0.1906], ["Ga", 0.0, 0.25, 0.1524], ["Ga", 0.25, 0.0, 0.1524], ["Ga", 0.0, 0.75, 0.1524], ["Ga", 0.25, 0.5, 0.1524], ["Ga", 0.5, 0.25, 0.1524], ["Ga", 0.75, 0.0, 0.1524], ["Ga", 0.5, 0.75, 0.1524], ["Ga", 0.75, 0.5, 0.1524], ["As", 0.125, 0.125, 0.1143], ["As", 0.375, 0.375, 0.1143], ["As", 0.125, 0.625, 0.1143], ["As", 0.375, 0.875, 0.1143], ["As", 0.625, 0.125, 0.1143], ["As", 0.875, 0.375, 0.1143], ["As", 0.625, 0.625, 0.1143], ["As", 0.875, 0.875, 0.1143], ["Ga", 0.0011, 0.9974, 0.0744], ["Ga", 0.2489, 0.2541, 0.0745], ["Ga", 0.0024, 0.5011, 0.0751], ["Ga", 0.2463, 0.7581, 0.0759], ["Ga", 0.4901, 0.0064, 0.0754], ["Ga", 0.7548, 0.2433, 0.0773], ["Ga", 0.5045, 0.4955, 0.0771], ["Ga", 0.7538, 0.7455, 0.0756], ["As", 0.1326, 0.3863, 0.0349], ["As", 0.3668, 0.1322, 0.0333], ["As", 0.1346, 0.8878, 0.0336], ["As", 0.3668, 0.6178, 0.0402], ["As", 0.6344, 0.3697, 0.0406], ["As", 0.8713, 0.1195, 0.0359], ["As", 0.6228, 0.8794, 0.0395], ["As", 0.8801, 0.6237, 0.0346], ["Ga", 0.9991, 0.2573, 0.002], ["Ga", 0.2178, 0.0474, 0.9886], ["Ga", 0.0265, 0.7422, 0.9985], ["Ga", 0.2373, 0.535, 0.993], ["Ga", 0.5206, 0.2438, 0.0005], ["Ga", 0.7167, 0.0195, 0.9978], ["Ga", 0.5004, 0.7399, 0.0088], ["Ga", 0.7842, 0.456, 0.0008], ["O", 0.0783, 0.4323, 0.5661], ["O", 0.3375, 0.4589, 0.7953], ["O", 0.5211, 0.3625, 0.6626], ["Ba", 0.9383, 0.0311, 0.9322], ["O", 0.8056, 0.0959, 0.7239], ["O", 0.8949, 0.3974, 0.7791], ["O", 0.622, 0.634, 0.6086], ["O", 0.1895, 0.9224, 0.5936], ["O", 0.0084, 0.6485, 0.528], ["Sc", 0.5103, 0.5164, 0.9511], ["O", 0.3225, 0.5028, 0.9522], ["O", 0.8897, 0.3519, 0.9764], ["Ba", 0.5613, 0.4832, 0.7653], ["Sc", 0.8615, 0.3766, 0.4431], ["Sc", 0.2762, 0.586, 0.7625], ["Sc", 0.2605, 0.96, 0.5452], ["Sc", 0.5023, 0.2576, 0.6198], ["O", 0.9775, 0.8144, 0.9571], ["Ba", 0.0389, 0.4747, 0.637], ["Sc", 0.6831, 0.5506, 0.8673], ["O", 0.3755, 0.8731, 0.4055], ["Ba", 0.7974, 0.1152, 0.6519], ["O", 0.7172, 0.2514, 0.4247], ["O", 0.2018, 0.2736, 0.7651], ["O", 0.0189, 0.0633, 0.7739], ["O", 0.4314, 0.9116, 0.5424], ["O", 0.3735, 0.7875, 0.645], ["Ba", 0.7455, 0.0085, 0.4285], ["Ba", 0.1695, 0.0683, 0.655], ["Ba", 0.9777, 0.4868, 0.9013], ["O", 0.5468, 0.6664, 0.4839], ["O", 0.8588, 0.8387, 0.7194], ["O", 0.491, 0.33, 0.9592], ["O", 0.1315, 0.8062, 0.6724], ["Ba", 0.3443, 0.786, 0.4728], ["Ba", 0.3376, 0.8262, 0.7143], ["O", 0.1222, 0.6314, 0.976], ["Ba", 0.4742, 0.4593, 0.5119], ["O", 0.628, 0.6192, 0.3924], ["O", 0.1056, 0.6059, 0.7717], ["Ba", 0.1783, 0.1049, 0.864], ["O", 0.6873, 0.6262, 0.7184], ["O", 0.2085, 0.6348, 0.5972], ["Ba", 0.2259, 0.4761, 0.4412], ["O", 0.3385, 0.2849, 0.4187], ["Ba", 0.9527, 0.2672, 0.7287], ["Sc", 0.6546, 0.6072, 0.447], ["O", 0.545, 0.5134, 0.9008], ["Ba", 0.8163, 0.8865, 0.8548], ["O", 0.7428, 0.9434, 0.9557], ["Ba", 0.9806, 0.8451, 0.5636], ["O", 0.5151, 0.9205, 0.867], ["O", 0.3439, 0.2911, 0.8591], ["Ba", 0.7675, 0.7217, 0.9506], ["Ba", 0.5658, 0.1146, 0.8436], ["O", 0.2609, 0.0525, 0.7176], ["Ba", 0.4207, 0.5651, 0.6357], ["O", 0.1013, 0.1603, 0.9743], ["Ba", 0.2303, 0.2729, 0.5828], ["Sc", 0.8687, 0.9703, 0.7631], ["O", 0.5324, 0.0822, 0.4197], ["Ba", 0.5842, 0.7481, 0.5454], ["Sc", 0.2154, 0.7838, 0.6257], ["O", 0.5097, 0.262, 0.7843], ["O", 0.5157, 0.2644, 0.4845], ["Ba", 0.8826, 0.6304, 0.7612], ["O", 0.3294, 0.735, 0.7849], ["O", 0.7642, 0.7595, 0.4304], ["Ba", 0.2911, 0.2912, 0.9304], ["Ba", 0.7131, 0.4846, 0.6648], ["O", 0.2063, 0.6991, 0.4249], ["Ba", 0.1188, 0.7866, 0.8168], ["O", 0.9703, 0.9674, 0.4299], ["O", 0.0023, 0.509, 0.4282], ["O", 0.2726, 0.5563, 0.5072], ["O", 0.2812, 0.0084, 0.945], ["Sc", 0.1549, 0.577, 0.5474], ["Ba", 0.9937, 0.7337, 0.454], ["O", 0.7519, 0.1174, 0.8839], ["O", 0.9536, 0.2967, 0.48], ["Ba", 0.3643, 0.5352, 0.8586], ["O", 0.3767, 0.1384, 0.6263], ["Ba", 0.3242, 0.3209, 0.7018], ["O", 0.8752, 0.3426, 0.666], ["O", 0.6257, 0.1472, 0.6054], ["O", 0.7698, 0.4992, 0.4704], ["O", 0.0418, 0.928, 0.8787], ["O", 0.5183, 0.7088, 0.962], ["Ba", 0.8932, 0.4475, 0.5291], ["Ba", 0.5141, 0.9426, 0.9323], ["Sc", 0.7442, 0.7543, 0.6205], ["O", 0.7608, 0.8324, 0.5736], ["O", 0.7837, 0.4089, 0.8717], ["O", 0.5596, 0.8735, 0.7363], ["O", 0.9546, 0.9639, 0.6408], ["Ba", 0.5031, 0.1375, 0.5368], ["O", 0.5158, 0.4581, 0.4301], ["Ba", 0.7059, 0.288, 0.9273], ["O", 0.8926, 0.6902, 0.6422], ["Ba", 0.5009, 0.9517, 0.6178], ["Sc", 0.9573, 0.8273, 0.6719], ["O", 0.6888, 0.5069, 0.9644], ["Sc", 0.6857, 0.7987, 0.7082], ["Ba", 0.5289, 0.809, 0.8057], ["O", 0.0454, 0.2865, 0.8718], ["O", 0.792, 0.6719, 0.8855], ["O", 0.1552, 0.8988, 0.5076], ["Ba", 0.0907, 0.4221, 0.8117], ["O", 0.2978, 0.0943, 0.8063], ["O", 0.1411, 0.6132, 0.8679], ["Ba", 0.1098, 0.1169, 0.4729], ["O", 0.8776, 0.3683, 0.3877], ["O", 0.1757, 0.3138, 0.6542], ["Ba", 0.598, 0.0962, 0.7438], ["O", 0.3524, 0.557, 0.7155], ["Sc", 0.3491, 0.2761, 0.8036], ["Ba", 0.857, 0.2339, 0.8331], ["Sc", 0.5186, 0.264, 0.4334], ["O", 0.5935, 0.5958, 0.8227], ["O", 0.4437, 0.3479, 0.5766], ["O", 0.1351, 0.133, 0.4032], ["O", 0.6112, 0.1277, 0.9795], ["O", 0.9051, 0.8258, 0.7961], ["O", 0.2686, 0.1264, 0.5324], ["Ba", 0.1616, 0.7802, 0.9188], ["O", 0.7285, 0.0207, 0.7972], ["Sc", 0.1906, 0.0994, 0.764], ["O", 0.6757, 0.8613, 0.6575]]}, "definitions": "The barrier for holes is the channel's valence edge less the insulator's, and that for electrons is the insulator's conduction edge less the channel's. By our own rule, the glass's valence edge passes over one filled level for every 20 anions, which in oxides usually puts it 0.2 to 0.7 eV under the highest, and with nitrogen can put it further. Its conduction edge passes over up to as many empty levels that are spread over fewer than ten atoms.", "run_times": ["r²SCAN and HSE06 on the channel's crystal in our DFT code (8 atoms): 46 s on 16 vCPUs (Intel Xeon).", "melt, quench and vibrations of the glass with PET-MAD, 6 runs (99 atoms): 1,649 to 1,700 s each on 4 vCPUs (AMD EPYC).", "r²SCAN relaxation of the glass in our DFT code, 6 runs (99 atoms): 242 to 866 s each on 16 vCPUs (AMD EPYC).", "levels of the glass in our DFT code, once with HSE06 and twice with dielectric-dependent PBE0, 6 runs (99 atoms): 362 to 1,234 s each on 16 vCPUs (AMD EPYC, Intel Xeon).", "melt and quench of the insulator on the channel with PET-MAD, 10 runs (216 atoms): 477 to 1,431 s each on 16 vCPUs (AMD EPYC, Intel Xeon).", "r²SCAN relaxation of the stack in our DFT code, 10 runs (216 atoms): 334 to 877 s each on 16 vCPUs (AMD EPYC, Intel Xeon)."]}